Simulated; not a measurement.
{"formula": "Cs2KAlP2", "space_group": "Ibam", "property": "effective masses", "method": {"name": "r²SCAN+rVV10 without spin–orbit coupling or phonons, as the bare bands' conductivity masses, averaged over each edge's carriers at 300 K", "program": "The DFT code and BoltzTraP2 26.3.1", "known_error": "In our tests against HSE06 with spin–orbit coupling, r²SCAN's mean masses were 8% off for the electrons of 12 semiconductors and 13% off for the holes of nine, which were mostly too light."}, "notes": ["A carrier's mass is the harmonic mean over directions.", "The distance to the next band is the least at one k-point, among the states within 0.1 eV of the edge.", "The remaining notes are on the crystal's structure and ground state.", "The gap in r²SCAN+rVV10 is typically 20 to 30% too narrow, by our tests."], "values": {"electron_mass_mₑ": 0.38, "electron_masses_by_direction_mₑ": {"along a": 0.3, "along c": 0.43, "along b": 0.44}, "electron_density_of_states_mass_mₑ": 0.4, "effective_density_of_conduction_states_at_300_K_per_cm3": 6.4e+18, "conduction_bottom_at": "Γ", "distance_to_the_next_conduction_band_eV": 0.0, "hole_mass_mₑ": 1.1, "hole_masses_by_direction_mₑ": {"along c": 0.69, "along a": 0.87, "along b": 6.8}, "hole_density_of_states_mass_mₑ": 1.8, "effective_density_of_valence_states_at_300_K_per_cm3": 6e+19, "valence_top_at": "Γ", "distance_to_the_next_valence_band_eV": 0.3}, "structure": {"cell": {"a": 7.417, "b": 15.579, "c": 6.519}, "sites": [["Cs", "8j", 0.247, 0.3226, 0], ["K", "4a", 0, 0, 0.25], ["Al", "4b", 0.5, 0, 0.25], ["P", "8j", 0.1753, 0.5825, 0]], "relaxed_in": "r²SCAN+rVV10", "starting_structure": "a calculated one from the Alexandria database"}, "ground_state": {"method": "r²SCAN+rVV10", "program": "dft", "energy_above_hull_meV_per_atom": 0, "magnetic_order": "none"}, "run_times": {"this_property": ["r²SCAN+rVV10 single point with band energies, 6 runs (12 atoms, 32 k-points): from 5 s (bands at 32 k-points) to 16 s (bands at 320 k-points) on 16 vCPUs (AMD EPYC), summing to 61 s.", "r²SCAN+rVV10 single point with band energies (12 atoms, 32 k-points, bands at 1 k-point): 9 s on 4 vCPUs (AMD EPYC).", "BoltzTraP2, band interpolation and Boltzmann transport (12 atoms, 5 bands, 547 irreducible k-points): 12 s on 4 vCPUs (AMD EPYC).", "Together these used 18 vCPU-minutes."]}}